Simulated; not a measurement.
{"formula": "C12H9BrN2", "space_group": "P-1", "property": "relaxed structure and formation energy", "method": {"name": "r²SCAN+rVV10", "program": "dft", "known_error": "On molecular and organic crystals with hydrogen in our tests, none with a Hubbard U, it put 14 formation energies 0.1 eV per atom below their measured enthalpies, and made volumes 5% too small, on average. Its competing phases and elements may have used any of our builds. Put on one zero, their energies agreed within 0.13 meV per atom in nine of ten, but about one magnetic run in fifty ended in another state."}, "notes": ["The hull is built from a list of measured and predicted phases of these elements, in the same method. Most of those were relaxed by a learned potential and then loosely by DFT, which in a few left the potential's cell as it was.", "The formation energy leaves out zero-point energy, which matters with so much hydrogen, and in our tests those of compounds rich in N–H bonds lay 0.06 to 0.19 eV per atom below their measured enthalpies.", "The cohesive energy is relative to free atoms, and not to free molecules.", "An organic compound can lie far above the hull and still keep, since its bonds change only over high barriers.", "The groups are judged by their atoms' distances, and leave out bonds to metals.", "A label such as C1 counts that element's sites, in the structure's order.", "The formation energy is relative to graphite, H₂ molecules, N₂ molecules and solid Br₂.", "Our list of phases has no other structure of this formula, so none was compared."], "caution": "Some of these results are doubtful; see the notes after them.", "values": {"formation_energy_eV_per_atom": -0.019, "energy_above_hull_meV_per_atom": 219, "cohesive_energy_eV_per_atom": 5.21, "band_gap_eV": 1.42, "gap_is_direct": true, "least_direct_gap_eV": 1.42, "density_g_per_cm3": 1.76, "volume_Å3_per_atom": 10.29, "magnetic_order": "none", "covalent_groups_of_non_metals_per_formula_unit": {"C12H9N2": 1}, "dimensions_of_bonding": 0, "is_polar": false, "nearest_neighbours_Å": {"H–N": 1.06, "C–H": 1.08, "C–N": 1.33, "H–Br": 2.12}, "neighbours": {"C1, C3, C7 and C9": "1 N at 1.33 to 1.35 Å and 2 C at 1.41 to 1.44 Å", "C2, C4, C5, C6, C8, C10, C11 and C12": "1 H at 1.08 to 1.09 Å and 2 C at 1.36 to 1.42 Å (C–C–C 118 to 121°)", "H1, H2, H3, H4, H6, H7, H8 and H9": "1 C at 1.08 to 1.09 Å", "H5": "1 N at 1.06 Å, facing 1 Br at 2.12 Å (N–H···Br 169°)", "N1": "1 H at 1.06 Å and 2 C at 1.34 and 1.35 Å (C–N–C 122°)", "N2": "2 C at 1.33 and 1.34 Å (119° apart)", "Br": "1 H at 2.12 Å"}, "lowest_mixture_of_other_formulas": [{"formula": "C", "share_of_atoms": 0.479}, {"formula": "NH4Br", "space_group": "P-43m", "share_of_atoms": 0.25, "formation_energy_eV_per_atom": -0.6, "structure_is_from": "the Materials Project"}, {"formula": "NH3", "space_group": "P2_13", "share_of_atoms": 0.167, "formation_energy_eV_per_atom": -0.365, "structure_is_from": "the Materials Project"}, {"formula": "CH4", "space_group": "I-43m", "share_of_atoms": 0.104, "formation_energy_eV_per_atom": -0.258, "structure_is_from": "the Materials Project"}], "energy_above_that_mixture_meV_per_atom": 219}, "measured": ["Measured at an unlisted temperature: a = 5.639 Å, b = 7.958 Å, c = 12.149 Å, α = 73.28°, β = 86.90° and γ = 88.36° (Zhang et al., Acta Crystallographica E, 2012; COD 2235397). The relaxed volume is 5.2% smaller. In the measured cell, the relaxed fractional coordinates put every atom but H within 0.13 Å of its measured place, and every H within 0.26 Å. A measured place of H is often rough, above all where it was found with X-rays, which hardly see H and put it too near the atom that it is bonded to.", "Measured: volume 11.11 Å³/atom (293 K, diffraction).", "Measured: volume 10.86 Å³/atom (293 K, diffraction)."], "structure": {"cell": {"a": 5.605, "b": 7.591, "c": 12.115, "alpha": 74.08, "beta": 85.83, "gamma": 87.04}, "sites": [["C", "2i", 0.011, 0.2587, 0.2077], ["C", "2i", 0.0449, 0.7721, 0.9791], ["C", "2i", 0.0684, 0.2809, 0.3942], ["C", "2i", 0.0887, 0.2917, 0.0911], ["C", "2i", 0.0924, 0.7874, 0.3759], ["C", "2i", 0.13, 0.2961, 0.5844], ["C", "2i", 0.1532, 0.8093, 0.5667], ["C", "2i", 0.2096, 0.3314, 0.4712], ["C", "2i", 0.2054, 0.8373, 0.7474], ["C", "2i", 0.2306, 0.8404, 0.4489], ["C", "2i", 0.255, 0.8713, 0.9362], ["C", "2i", 0.3344, 0.9032, 0.8235], ["H", "2i", 0.0131, 0.2539, 0.9307], ["H", "2i", 0.1532, 0.8073, 0.2863], ["H", "2i", 0.2375, 0.3326, 0.6456], ["H", "2i", 0.2505, 0.3662, 0.0583], ["H", "2i", 0.2882, 0.3943, 0.2497], ["H", "2i", 0.3526, 0.9197, 0.9953], ["H", "2i", 0.3769, 0.3979, 0.4386], ["H", "2i", 0.3984, 0.9088, 0.4206], ["H", "2i", 0.4926, 0.9811, 0.7893], ["N", "2i", 0.1372, 0.3134, 0.2818], ["N", "2i", 0.2845, 0.8658, 0.6376], ["Br", "2i", 0.4575, 0.3987, 0.8152]], "relaxed_in": "r²SCAN+rVV10", "before_relaxation": {"source": "a measured one from the Crystallography Open Database", "space_group": "P-1", "cell": {"a": 5.639, "b": 7.958, "c": 12.149, "alpha": 73.28, "beta": 86.9, "gamma": 88.36}, "sites": [["C", "2i", 0.0137, 0.2581, 0.2062], ["C", "2i", 0.0368, 0.768, 0.9799], ["C", "2i", 0.0634, 0.2796, 0.3926], ["C", "2i", 0.0911, 0.2941, 0.0898], ["C", "2i", 0.102, 0.7915, 0.3809], ["C", "2i", 0.1152, 0.296, 0.5819], ["C", "2i", 0.1524, 0.8133, 0.5701], ["C", "2i", 0.1977, 0.3321, 0.47], ["C", "2i", 0.1979, 0.8395, 0.7505], ["C", "2i", 0.232, 0.8452, 0.4532], ["C", "2i", 0.2429, 0.8683, 0.9392], ["C", "2i", 0.3209, 0.9035, 0.8284], ["H", "2i", 0.0118, 0.2558, 0.9429], ["H", "2i", 0.1559, 0.8123, 0.3045], ["H", "2i", 0.2033, 0.3294, 0.6345], ["H", "2i", 0.227, 0.3592, 0.0618], ["H", "2i", 0.2603, 0.3736, 0.2565], ["H", "2i", 0.3257, 0.9105, 0.9897], ["H", "2i", 0.3401, 0.3905, 0.4457], ["H", "2i", 0.374, 0.9032, 0.4268], ["H", "2i", 0.4564, 0.9703, 0.8029], ["N", "2i", 0.1337, 0.3138, 0.2809], ["N", "2i", 0.2781, 0.8709, 0.6416], ["Br", "2i", 0.4557, 0.4115, 0.8061]]}}, "notes_on_the_results": {"notes": ["DFT reaches this structure both by itself and after a learned potential has taken the relaxation's first steps. No distortion of lower symmetry was looked for, except any that an order of spins or orbitals brings, so the crystal may be unstable against one.", "Its volume ends 5% smaller than in the measured structure from which it began. The calculation leaves out thermal and zero-point expansion.", "The strongest bonds, judged by their lengths, form separate C₁₂H₉N₂ groups and single Br atoms, and the shortest contact between those is H–Br at 2.12 Å. Between atoms other than H it is N–Br at 3.17 Å.", "No moments survive from a start with parallel spins.", "The band gap is direct, at the zone-boundary point k = (0, 0.5, 0). Here k is in the reciprocal axes of the conventional cell.", "In our tests on crystals of molecules, so narrow a gap in r²SCAN+rVV10 was typically 25 to 40% narrower than HSE06's, which may itself be too narrow."]}, "run_times": {"relaxation_and_ground_state": ["The learned potential PET-MAD, first guess at the structure, which DFT may not use (48 atoms): 24 s on 4 vCPUs (Intel Xeon).", "r²SCAN+rVV10 single point, 2 runs (48 atoms, 24 k-points, spin-polarised): 11 to 14 s each on 16 vCPUs (AMD EPYC).", "r²SCAN+rVV10 relaxation, 4 runs (48 atoms): from 10 s (24 k-points, 2 steps) to 32 s (24 k-points, 15 steps) on 16 vCPUs (AMD EPYC), summing to 88 s.", "r²SCAN+rVV10 single point with band energies, 3 runs (48 atoms, 24 k-points): from 10 s (bands at 15 k-points) to 19 s (bands at 109 k-points) on 16 vCPUs, summing to 45 s.", "Together these used 44 vCPU-minutes."]}}